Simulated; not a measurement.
{"formula": "CdGa4As4Se", "space_group": "R3m", "property": "Pockels effect", "method": {"name": "r²SCAN perturbation theory for χ⁽²⁾, the Raman tensors, the Born charges and the vibrations at Γ, in a clamped cell at 0 K and at low optical frequency", "program": "The DFT code, with our own scripts for combining those by Veithen, Gonze and Ghosez's formula", "known_error": "In our tests on three crystals whose gaps in r²SCAN are under 1.5 eV, CdSe's r was 0.9 times the measured one, GaAs's 1.4 times, and CuCl's had the wrong sign."}, "notes": ["r is in Voigt's notation, with x along a and z along c. Symmetry gives the entries that aren't listed, and all change sign in the inverted crystal.", "Each largest value is over all polarisations of the light and directions of the field. The field's sense, which isn't given, is the one that makes r positive, and its parts' signs follow that.", "A field E changes the refractive index n by −n³rE/2."], "values": {"largest_r_pm_per_V": 3.69, "largest_n3r_pm_per_V": 134, "largest_n3r_over_the_permittivity_along_the_field_pm_per_V": 10.0, "of_the_largest_r": {"light_polarised": "at θ = 68° from z and φ = −30° from x", "field": "at θ = 71° from z and φ = −30° from x", "electrons_part_pm_per_V": 4.94, "ions_part_pm_per_V": -1.25, "clamped_permittivity_along_the_field": 13.4, "vibrations_that_give_most": [{"frequency_cm-1": 261, "part_pm_per_V": -0.98, "kinetic_energy": "51% on Ga and 49% on As"}, {"frequency_cm-1": 257, "part_pm_per_V": -0.18, "kinetic_energy": "50% on As and 50% on Ga"}, {"frequency_cm-1": 251, "part_pm_per_V": -0.17, "kinetic_energy": "51% on Ga and 49% on As"}]}, "r_pm_per_V": {"r33": -3.42, "r22": 2.43, "r51": 2.02, "r13": 1.93}, "electrons_parts_pm_per_V": {"r33": -4.7, "r22": 3.47, "r51": 2.51, "r13": 2.45}, "ions_parts_pm_per_V": {"r33": 1.29, "r22": -1.03, "r51": -0.48, "r13": -0.53}, "refractive_indices_for_light_polarised": {"across c": 3.313, "along c": 3.278}}, "structure": {"cell": {"a": 4.042, "c": 50.452}, "sites": [["Cd", "3a", 0, 0, 0], ["Ga", "3a", 0, 0, 0.1964], ["Ga", "3a", 0, 0, 0.4004], ["Ga", "3a", 0, 0, 0.5941], ["Ga", "3a", 0, 0, 0.7984], ["As", "3a", 0, 0, 0.0513], ["As", "3a", 0, 0, 0.2453], ["As", "3a", 0, 0, 0.4493], ["As", "3a", 0, 0, 0.8473], ["Se", "3a", 0, 0, 0.6422]], "relaxed_in": "r²SCAN", "starting_structure": "a calculated one from the Materials Project"}, "ground_state": {"method": "r²SCAN", "program": "dft", "energy_above_hull_meV_per_atom": 24, "magnetic_order": "none"}, "notes_on_the_results": {"notes": ["The electrons' response keeps r²SCAN's own gap, which is about 0.7 eV on its k-mesh, though a mesh can miss the band edges. The cell is clamped, as above its acoustic resonances, so the part that a piezoelectric strain adds is left out.", "The product n³r is largest for about the same light and field as r.", "The ratio of n³r to the clamped permittivity along the field is largest for about the same light and field as r.", "The remaining notes are on the crystal's structure and ground state.", "At its size, the gap in r²SCAN is typically 20 to 40% too narrow, by our tests, and can be under half the real one."]}, "run_times": {"this_property": ["r²SCAN DFPT Raman tensors and χ⁽²⁾ with their ground state (10 atoms, 49 k-points, 1,323-point k-mesh for the density and further k-points of its own for the field's response): 13 min on 16 vCPUs (AMD EPYC).", "r²SCAN DFPT Γ-point phonons, permittivity and Born charges with their ground state (10 atoms, 196 k-points, further k-points of its own for the field's response): 2.5 min on 16 vCPUs (AMD EPYC).", "Together these used 4.2 vCPU-hours."]}}